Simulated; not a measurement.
{"formula": "TiSe2", "space_group": "P-3m1", "property": "a first look at the phonon spectrum and its stability", "method": {"name": "harmonic phonons in a learned potential, starting from the crystal as relaxed in r²SCAN+rVV10", "program": "the learned potential PET-MAD", "settings": {"potential": "PET-MAD"}, "run_in": "PET-MAD", "by_quantity": ["standard entropy: PET-MAD, harmonic, on a structure that the potential relaxed and DFT didn't, at 298 K", "heat capacity: PET-MAD, harmonic, at constant volume, on a structure that the potential relaxed and DFT didn't, at 298 K", "highest phonon at Γ without LO–TO splitting: PET-MAD, harmonic, on a structure that the potential relaxed and DFT didn't"], "in_general": "The potential, and not DFT, relaxes the crystal. Force constants come from moving each atom in a supercell. A potential has no electric fields or spins, so the LO–TO splitting is missing. In PET-MAD, 14 of 217 non-magnetic crystals known at room temperature have imaginary modes, and nine in ten of the stable ones' entropies lie within 8% of measured ones (CRC Handbook; Robie and Hemingway, 1995). The potential gives the forces, and no DFT is run. Our own scripts relax the crystal, and find the force constants and frequencies at the calculated wavevectors. phonopy interpolates, and the scripts sum over its modes.", "caveats": ["PET-MAD learned no dispersion forces, so the low modes that move whole layers, chains or molecules are unsure."]}, "notes": ["Dispersion: every mode's frequency in cm⁻¹ along three lines from Γ, in the reciprocal axes of the conventional cell, up to the wave that doubles the primitive cell. A point with * is interpolated."], "values": {"has_no_imaginary_phonon_by_a_learned_potential": true, "lowest_optical_phonon_at_Γ_(negative_if_imaginary)_by_a_learned_potential_in_cm⁻¹": 65, "highest_phonon_at_Γ_without_the_LO_shift_by_a_learned_potential_in_cm⁻¹": 321, "lowest_phonon_among_the_waves_that_double_the_cell_(negative_if_imaginary)_by_a_learned_potential_in_cm⁻¹": 21, "most_imaginary_phonon_(negative_or_0_if_there_is_none)_by_a_learned_potential_in_cm⁻¹": 0, "top_of_the_phonon_spectrum_by_a_learned_potential_in_cm⁻¹": 327, "mean_phonon_frequency_by_a_learned_potential_in_cm⁻¹": 154, "ratio_of_the_lowest_phonon_gap's_upper_edge_to_its_lower_(1_if_there_is_no_gap)_by_a_learned_potential": 1, "zero-point_energy_by_a_learned_potential_in_meV_per_atom": 28.5, "vibrational_entropy_at_298_K_by_a_learned_potential_in_J/(K·mol_of_atoms)": 36.0, "harmonic_heat_capacity_at_298_K_by_a_learned_potential_in_J/(K·mol_of_atoms)": 23.6}, "structure": {"cell": {"a": 3.543, "c": 6.083}, "sites": [["Ti", "1a", 0, 0, 0], ["Se", "2d", "1/3", "2/3", 0.2501]], "relaxed_in": "r²SCAN+rVV10", "starting_structure": "a measured one from the Crystallography Open Database"}, "notes_on_the_results": {"notes": ["Harmonic phonons in the learned potential PET-MAD, which learned r²SCAN, from moving each atom in a supercell at least 17 Å across. The potential itself relaxed the crystal, to 22.84 Å³ per atom, and every value here is for that structure, which DFT didn't relax. PET-MAD learned no dispersion forces, so the low modes that move whole layers, chains or molecules are unsure.", "Stability: no mode is imaginary at the wavevectors that were calculated, and the interpolation finds none between them, though it can miss a weak instability to a uniform strain.", "At Γ the optical modes are at 65 (×2), 138 (×2), 201 and 321 cm⁻¹. The whole spectrum's top is 327 cm⁻¹.", "On the zone's boundary, where a wave doubles the cell, the lowest mode at each point is 21 cm⁻¹ at A, 65 cm⁻¹ at L and 67 cm⁻¹ at M. The softest has 76% of its kinetic energy on Se and 24% on Ti, and moves the atoms mostly perpendicular to c.", "The spectrum has no gap wider than 6 cm⁻¹.", "The mean frequency is 154 cm⁻¹. By element it is 173 for Ti and 144 for Se. At 298 K the root-mean-square displacement along one axis, averaged over all directions, is 0.131 Å for Ti and 0.102 Å for Se.", "The zero-point energy is 28.5 meV per atom, and the vibrational free energy, with it, is −30 meV per atom at 298 K, −172 at 600 K and −420 at 1000 K. At 298 K the entropy is 36.0 and the heat capacity at constant volume 23.6 J/(K·mol of atoms), which is 95% of 3R. These leave out anharmonicity, thermal expansion and any part of the electrons or spins.", "Along (ζ, 0, 0), ζ = 0: 0 (×3), 65 (×2), 138 (×2), 201, 321; ζ = 1/8*: 19, 37, 61, 78, 138, 145, 176, 212, 307; ζ = 1/4*: 49, 64, 95, 113, 137, 156, 190, 247, 297; ζ = 3/8*: 72, 74, 103, 136, 138, 163, 190, 195, 309; ζ = 1/2: 67, 81, 108, 131, 138, 166, 174, 193, 305.", "Along (ζ, ζ, 0), ζ = 0: as above; ζ = 1/6: 57, 75, 121, 123, 140, 159, 188, 253, 285; ζ = 1/4*: 79, 110, 135, 146, 149, 169, 186, 226, 274; ζ = 1/3: 84, 131 (×2), 154 (×2), 166, 185, 248 (×2); ζ = 1/2: 67, 81, 108, 131, 138, 166, 174, 193, 305.", "Along (0, 0, ζ), ζ = 0: as above; ζ = 1/8*: 13 (×2), 15, 67 (×2), 136 (×2), 200, 322; ζ = 1/4*: 20 (×2), 27, 69 (×2), 134 (×2), 199, 324; ζ = 3/8*: 22 (×2), 35, 67 (×2), 134 (×2), 198, 327; ζ = 1/2: 21 (×2), 38, 65 (×2), 135 (×2), 198, 327."]}, "run_times": {"this_calculation": ["The learned potential PET-MAD, relaxation, and finite-displacement phonons in a supercell (216 atoms, 18 displacements): 31 s on 4 vCPUs (AMD EPYC).", "phonopy, phonon spectrum and thermal properties from given force constants (3 atoms): 1 s on 4 vCPUs (Intel Xeon).", "phonopy, phonon dispersion from given force constants (3 atoms): 1 s on 4 vCPUs (Intel Xeon).", "Together these used 2.2 vCPU-minutes."]}}